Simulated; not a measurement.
{"formula": "LaSiTe3", "space_group": "P2_1/c", "property": "refractive index and optical absorption", "method": {"name": "r²SCAN+rVV10 by independent particles, moved to HSE06's gap, without excitons, local fields, phonons or spin–orbit coupling", "program": "dft", "known_error": "In our tests on 54 crystals with direct gaps over 1.2 eV, it missed the refractive index measured below the gap by 3% on average, while Abbe numbers were about a quarter too high, and absorption near the edge was often only half the measured."}, "notes": ["If p, d or f levels of Te form a band edge, spin–orbit coupling mixes them, which can brighten a weak or forbidden transition, though not one that parity forbids, and can shrink the spread between polarisations. r²SCAN+rVV10 misplaces the f levels of La, so the transitions from or to them are unreliable.", "The onsets share the error of HSE06's gap. In our tests on 150 semiconductors to which it gave 1 to 4 eV, HSE06 missed the measured gap by 0.3 eV on average, and was up to about 1 eV too narrow in ionic ones.", "Coordinates of k are in the reciprocal axes of the conventional cell.", "The remaining notes are on the crystal's structure and ground state.", "The gap in r²SCAN+rVV10 is typically 20 to 30% too narrow, by our tests.", "With spin–orbit coupling a gap in r²SCAN+rVV10 is usually too narrow, so it needn't be nearer the real one than the gap without."], "caution": "Some of these results are doubtful; see the notes after them.", "structure": {"cell": {"a": 7.375, "b": 8.463, "c": 12.472, "beta": 124.43}, "sites": [["La", "4e", 0.2092, 0.1228, 0.2505], ["Si", "4e", 0.1337, 0.5936, 0.0623], ["Te", "4e", 0.09, 0.1828, 0.9389], ["Te", "4e", 0.2887, 0.6892, 0.9397], ["Te", "4e", 0.4122, 0.0266, 0.777]], "relaxed_in": "r²SCAN+rVV10", "starting_structure": "a calculated one from the Alexandria database"}, "values": {"refractive_index_at_long_wavelengths": 3.03, "electronic_permittivity": 9.16, "refractive_index_at_589_nm": 3.55, "refractive_index_at_589_nm_by_polarisation": {"at 3° from a": 3.51, "along b": 3.56, "nearly perpendicular to the ab plane": 3.56}, "birefringence_at_long_wavelengths": 0.049, "birefringence_at_589_nm": 0.049, "abbe_number": null, "onset_of_direct_absorption_at_1_per_μm_eV": 2.25, "onset_above_band_gap_eV": 0.22, "onset_of_direct_absorption_at_10_per_μm_eV": 2.52, "direct_absorption_at_589_nm_per_μm": 0, "efficiency_of_an_ideal_solar_cell_0.5_μm_thick_by_direct_absorption_percent": 15.3}, "ground_state": {"method": "r²SCAN+rVV10", "program": "dft", "energy_above_hull_meV_per_atom": 1, "magnetic_order": "none"}, "notes_on_the_results": {"notes": ["Every transition is moved up by 0.40 eV, which makes the least direct gap 2.23 eV, as in HSE06. The band gap in HSE06 is 2.03 eV, and without phonons nothing is absorbed between the two.", "The transition across r²SCAN+rVV10's least direct gap, at a point near k = (0.22, 0.08, −0.31), is weak: its Kane energy 2|p|²/m is 0.25 eV, as a mean over polarisations. The first transition at that point whose mean Kane energy is 1 eV or more lies 1.24 eV higher.", "Some polarisation reaches 1 per μm at 2.23 eV, and at 2.33 eV all of them do, a spread of 0.10 eV. The first polarisation lies along b and the last along a, 90° apart.", "Up to 9 eV, the mean ε₂, smoothed, has a peak of 14 at 4.3 eV.", "The mean index rises by 0.6209 from 656 to 486 nm, for an Abbe number of 4.1, which doesn't count, since the crystal absorbs at or near those wavelengths.", "Sunlight (AM1.5G) offers 13.9 mA/cm² above the band gap of 2.03 eV, of which a film 500 nm thick on a mirror, with no reflection at its front, absorbs 9.7 by direct transitions. With only the radiative loss of a perfect absorber with that gap, a film's efficiency would be 15.3%.", "Spin–orbit coupling, which is left out, narrows the least direct gap by 0.19 eV, and may move the onsets by as much. The absorption at 589 nm could then be much stronger."]}, "run_times": {"this_property": ["HSE06 single point with band energies (20 atoms, 18 k-points, bands at 9 k-points): 33 s on 32 vCPUs (AMD EPYC).", "r²SCAN+rVV10 single point with independent-particle optics, 2 runs (20 atoms, 36 k-points): 31 s (1 k-point for the optics, 87 empty bands) and 9.6 min (159 empty bands) on 16 vCPUs (AMD EPYC).", "Together these used 3.0 vCPU-hours."]}}